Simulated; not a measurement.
{"formula": "Sr2Ca3Pd4", "space_group": "P2_1/c", "property": "Bader charges", "method": {"name": "r²SCAN, with Bader's analysis of the density", "program": "our DFT code", "known_error": "In our tests on over 100 crystals, our DFT code's and VASP's mean charges of an element differed by 0.01 e in the median, and by about 0.3 e at most, in perchlorates, where our DFT code's match a calculation with all the electrons."}, "notes": ["Sites are numbered by element in the order of the structure's list, and are given only where an element's atoms differ by 0.05 e or more.", "A Bader charge is not an oxidation state: in a salt it's usually smaller, and in an alloy it also counts how the atoms share the space.", "Our own script averages the atoms' charges, and gives any maximum of the density on a bond between two like atoms of a non-metal or metalloid to those atoms.", "Electrons between the atoms, as in an electride, count as an atom's unless the density has a maximum there."], "structure": {"cell": {"a": 7.96, "b": 7.965, "c": 7.759, "beta": 108.65}, "sites": [["Sr", "4e", 0.306, 0.1765, 0.4282], ["Ca", "2a", 0, 0, 0], ["Ca", "4e", 0.2558, 0.6718, 0.2493], ["Pd", "4e", 0.0017, 0.1239, 0.6227], ["Pd", "4e", 0.4161, 0.5353, 0.6276]], "relaxed_in": "r²SCAN", "starting_structure": "a calculated one from the Alexandria database"}, "values": {"mean_charges_e": {"Sr": 1.3, "Ca": 1.31, "Pd": -1.63}, "charges_of_unlike_sites_e": {"Pd1": -1.6, "Pd2": -1.66}, "mean_basin_volumes_Å3": {"Sr": 21.2, "Ca": 15.0, "Pd": 36.4}}, "ground_state": {"method": "r²SCAN", "program": "our DFT code", "energy_above_hull_meV_per_atom": 0, "magnetic_order": "none"}, "run_times": {"this_property": ["Our DFT code, r²SCAN single point with Bader charges (18 atoms, 192 k-points): 53 s on 16 vCPUs (Intel Xeon)."]}}